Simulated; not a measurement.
{"formula": "ZrFeCoSn", "space_group": "F-43m", "property": "magnetocrystalline anisotropy and orbital moments", "method": {"name": "r²SCAN with spin–orbit coupling, in the projected form, by second variation, summed by tetrahedra", "program": "dft", "known_error": "On 20 ferromagnetic metals in our tests, given their measured structures and orders, it had the measured easy direction for 16 and the anisotropy constant within a factor of two for 10, but another order can reverse its sign. r²SCAN has no unique form for spins that can tilt. On 60 random magnets with small cells, in the DFT code but with smearing, older PAW data and coarser k-meshes, the spin–orbit part in its multicollinear form, which we trust less, differed from the projected form's by a median of 21%, and had the other sign for 6. In the projected form, second variation came within 10% of self-consistent runs for 56 of the 58 of those that had both."}, "notes": ["The anisotropy is for 0 K, and includes the dipolar energy. We haven't tested the orbital moments against measurements.", "The remaining notes are on the crystal's structure and ground state.", "r²SCAN puts the magnetic metals Cr, Fe and Co too low in energy beside many of their compounds, so one that has been made can seem unstable, most of all where that element is among its competing phases.", "r²SCAN can give a metal moments that are too large, or that the real one lacks, and can choose the wrong order."], "caution": "The crystal's structure or ground state is in some doubt; see the notes after the results.", "structure": {"cell": {"a": 6.298}, "sites": [["Zr", "4a", 0, 0, 0], ["Fe", "4c", 0.25, 0.25, 0.25], ["Co", "4d", 0.75, 0.75, 0.75], ["Sn", "4b", 0.5, 0.5, 0.5]], "relaxed_in": "r²SCAN", "starting_structure": "a calculated one from the Open Quantum Materials Database"}, "values": {"anisotropy_constant_MJ_per_m3": -0.36, "anisotropy_energy_meV_per_magnetic_atom": -0.071, "easy_plane_at_right_angles_to": "c", "direction_is_clear_of_the_k_point_error": true, "orbital_moments_μB": {"spins along c": {"Fe": 0.041, "Co": 0.058}, "spins along a": {"Fe": 0.046, "Co": 0.061}}}, "ground_state": {"method": "r²SCAN", "program": "dft", "energy_above_hull_meV_per_atom": 169, "magnetic_order": "antiferromagnetic"}, "notes_on_the_results": {"notes": ["In the calculated order, spins are opposed in 1/3 of the Co–Fe pairs at 3.15 Å and in 2/3 of the Co–Co pairs at 4.45 Å. The real crystal's pattern can be another.", "Spin–orbit coupling is added to the collinear state by second variation. In r²SCAN the spin moments within atomic spheres are Fe ±1.90, Co ±1.40 μB. The magnetic atoms are taken to be those of Fe and Co.", "The spins lie in the plane at right angles to c. Along c they cost 0.071 meV per magnetic atom more, so K = −0.365 MJ/m³, to within about 0.014 from the k-points and how they are summed. The order has less symmetry than the crystal, and this is for the domain whose spins are reversed by the shortest step along [011] and kept by that along [110].", "In meV per magnetic atom, the energy along a less that along c is made of −0.044 from spin–orbit coupling in second variation with smearing, −0.001 from removing the smearing and −0.026 from the dipolar fields between the atoms (without a sample's shape). Half the change in each element's spin–orbit energy is Zr +0.017, Fe −0.046, Co −0.032, Sn +0.017. That splits what two elements cause together equally between them, and would add up to the first part if second order were exact.", "Orbital moments are means over a site's atoms, projected on orthogonalised (Löwdin) atomic orbitals, in second variation, and positive where parallel to the atom's spin.", "The dipolar part is summed over the spin density of the run without spin–orbit coupling. It leaves out each atom's field on itself, taking an atom to be all the points that lie nearest to it. With touching spheres as the atoms, it would be −0.024 meV per magnetic atom, in place of −0.026.", "In its projected form, r²SCAN sees the spin density only along the direction that is being tested, so a tilt of the spins away from that direction has no exchange field.", "The finest k-mesh has 3,456 points. The directions' energies are summed on it by tetrahedra, which have no smearing but converge more slowly with the k-mesh. The density, the spin and orbital moments and the elements' shares have a Gaussian smearing of 0.1 eV. The PAW data and the cutoff, of 561 eV, are the defaults of the DFT code.", "The remaining notes are on the crystal's structure and ground state.", "In its magnetic order, a distortion strains the crystal by up to 2.0%, which is averaged out in the structure that is given."]}, "run_times": {"this_property": ["r²SCAN single point (8 atoms, 432 k-points, spin-polarised): 60 s on 4 vCPUs (Intel Xeon).", "NumPy and SciPy, dipolar sum over the spin density: 7 s on 4 vCPUs (Intel Xeon).", "r²SCAN single point with force-theorem magnetic anisotropy, continued from the converged state (8 atoms, 432 k-points, 3,456-point k-mesh for the non-self-consistent bands, spin-polarised): 11 min on 4 vCPUs (Intel Xeon).", "Together these used 47 vCPU-minutes."]}}